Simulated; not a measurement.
{"fragment": "Pt(MeCp)(CH3)3", "formula": "PtC9H16", "abbreviations": {"MeCp": "methylcyclopentadienyl, C6H7"}, "face": "PtSi(011)", "about": "Part of a network of reactions for the thermal atomic layer deposition of PtSi on itself. The slab was cut from the crystal at rev-vdW-DF2's lattice (a = 5.657, b = 3.626, c = 5.967 Å), and is 8.2 Å thick, with its lowest 50% of atoms held and Si outermost. In rev-vdW-DF2 it had the lowest surface energy of 37 endings of 9 low-index faces that aren't polar, each in its smallest cell, at chemical potentials midway between those of the film's equilibria with its two neighbouring solids. In rev-vdW-DF2's tests of this slab with Cl, CO and an adatom, a finer k-mesh than the energies' moved an energy of adsorption by up to 0.02 eV (1.4%), and more held layers by 0.11 eV (9.7%), where the percentages are of those energies' mean size.", "method": "Plane-wave PAW DFT. rev-vdW-DF2 made the structures and vibrations, from starts that learned potentials proposed, and r²SCAN+rVV10, optB88-vdW and RPBE are single points on those structures. optB88-vdW is close kin to rev-vdW-DF2, so their agreement shows little, and RPBE has no dispersion, so it binds large fragments too weakly. A star marks what is adsorbed. Each fragment is alone in its cell on a clean face, where a film that grows is crowded and rough. Energies are electronic, with no zero-point energy unless they say so. The slab is Pt48Si48, with its lowest 48 atoms held, in a cell of 1.58 nm² by 27.5 Å, with a dipole correction. Its k-mesh is 2×2 shifted for structures and 2×2 shifted for energies, which are extrapolated from a Gaussian smearing of 0.2 eV. Each energy had a search for lower electronic states. rev-vdW-DF2's also tested for a magnet, and the other methods have spin only where it found one. Free molecules and solids were relaxed in rev-vdW-DF2 too, in cells and meshes of their own, and each method has one cutoff for them and the slab. Atoms count as bonded within 1.22 times the sum of their covalent radii plus 0.1 Å, and hollows of different stacking aren't told apart. Wavenumbers are with the slab held still, so by the reduced mass the stretch of a bond to one of its atoms is too low, by up to about half where that atom is much the lighter.", "search": "The learned potential PET-MAD relaxed 112 starts, which were made by bringing the free molecule down onto the face, so a form that lies behind a barrier isn't among them. It then tried 96 changes to the lowest. Another learned potential relaxed 144 more starts. DFT relaxed 4 of the proposed structures. Its metal stayed off the slab. ", "known_errors": ["Against 9 binding energies of H, O and small molecules on Ru, Rh and Ir, derived from measurements, the mean absolute error was 0.33 eV (29% of the mean size) in rev-vdW-DF2, 0.49 (43%) in r²SCAN+rVV10, 0.33 (29%) in optB88-vdW and 0.29 (25%) in RPBE. In rev-vdW-DF2, all of them were too strong. RPBE's error is mostly that of NH₃ and two alkanes, which it binds too weakly or not at all. In rev-vdW-DF2, 7 differences between them of over 0.2 eV (0.61 on average) were 25% off, and 100% had the right sign. So rev-vdW-DF2 missed our pass mark (0.2 eV and 25%, with differences under 50% off and 85% right in sign). Trends between faces are barely tested. No measured case had a halogen, a precursor or a large ligand, or was on Mo or a compound.", "In all 26 whole reactions that were checked against tabulated enthalpies (of metal halides, carbonyls and RuO₄), all four methods put the way from the gaseous precursor to the film too far uphill, by a mean 1.6 to 1.9 eV a molecule (47% to 57% of the mean size). Their spread doesn't show this error, and how it's shared among the steps is unknown.", "A random 75 early fragments were searched again, about three times as hard and from another seed. In rev-vdW-DF2 that found a state over 0.1 eV lower (3% of a mean formation energy) in 6 of them, by at most 0.8 eV. The larger ones among them had had about 50 to 65 starts on PET-MAD, where later ones have 112."], "first_starts_that_became_something_else_on_PET-MAD": {"Pt(MeCp)(CH3)2* + CH3*": 9}, "adsorption_energy_eV": {"reaction": "Pt(MeCp)(CH3)3(g) → Pt(MeCp)(CH3)3*", "rev-vdW-DF2": -1.02, "r²SCAN+rVV10": -1.26, "optB88-vdW": -1.12, "RPBE": 0.07, "range": "1.33 eV, 153% of their mean size (0.24 eV without RPBE)", "signs": "differ, but only by RPBE's"}, "formation_energy_eV": {"reaction": "Pt(solid) + 9 CH4(g) → Pt(MeCp)(CH3)3* + 10 H2(g)", "rev-vdW-DF2": 8.77, "r²SCAN+rVV10": 9.53, "optB88-vdW": 8.63, "RPBE": 10.81, "range": "2.18 eV, 23% of their mean size (0.90 eV without RPBE)", "signs": "agree"}, "desorption": {"about": "Whole, by detailed balance with an ideal gas, assuming that every collision sticks with no barrier, on 15 sites a nm². It may react sooner. The adsorbate's atoms vibrate harmonically on a rigid slab, with imaginary modes and those under 50 cm⁻¹ raised to that, which understates the entropy of what is loosely bound.", "°C": [200, 300, 400], "rev-vdW-DF2_zero_point_change_on_adsorbing_eV": 0.02, "free_energy_of_adsorption_at_10_Pa_eV": {"rev-vdW-DF2": [0.41, 0.7, 0.99], "r²SCAN+rVV10": [0.17, 0.46, 0.75], "optB88-vdW": [0.32, 0.6, 0.89]}, "log10_rate_constant_per_s": {"rev-vdW-DF2": [8.1, 9.8, 11.0], "r²SCAN+rVV10": [5.5, 7.7, 9.2], "optB88-vdW": [7.0, 8.9, 10.2], "range": [2.6, 2.1, 1.8]}, "unbound_at_this_structure_or_too_weakly_bound_for_a_rate_in": ["RPBE"]}, "in_rev-vdW-DF2": {"bonded": "C to 1 Si", "bonds_to_the_slab_Å": {"C19–Si(s)": [2.1]}, "own_bonds_Å": {"Pt1–C2": 2.06, "Pt1–C6": 2.07, "Pt1–C10": 2.06, "Pt1–C18": 2.4, "C14–C18": 1.49, "Pt1–C19": 2.51, "C18–C19": 1.49, "Pt1–C21": 2.3, "C19–C21": 1.48, "Pt1–C23": 2.34, "C21–C23": 1.4, "Pt1–C25": 2.37, "C18–C25": 1.41, "C23–C25": 1.45}, "bader_charge_e": 0.04, "bader_charges_e": {"Pt1": 0.49, "C2": -0.09, "C6": -0.04, "C10": -0.09, "C14": 0.03, "C18": -0.06, "C19": -0.44, "C21": -0.1, "C23": -0.07, "C25": -0.08}, "work_function_eV": {"clean": 5.07, "with_it": 3.95}, "largest_move_of_a_slab_atom_Å": 0.13, "wavenumbers_cm-1": "19 26 36 53 57 79 85 95 116 122 139 148 161 171 208 222 250 261 305 318 358 524 537 545 549 567 610 797 800 808 815 828 838 853 856 859 865 898 921 964 981 1002 1014 1068 1157 1207 1211 1212 1249 1268 1339 1357 1392 1401 1403 1407 1416 1417 1425 1426 1428 1478 2893 2930 2934 2955 2979 2981 3013 3021 3029 3034 3041 3054 3064 3114 3129 3139", "poses_and_their_eV_above_it_on_the_structures_mesh": [["C to 1 Si", 0.0], ["C to 1 Si", 0.04], ["C to 1 Si (×2)", 0.1], ["C to 1 Si (×2)", 0.13]], "structure_Å": "Pt1 0.00 0.00 4.28; C2 1.52 -0.03 5.67; H3 2.36 0.53 5.24; H4 1.83 -1.08 5.84; H5 1.24 0.42 6.63; C6 -1.18 -0.62 5.86; H7 -2.22 -0.62 5.49; H8 -0.87 -1.64 6.13; H9 -1.07 0.05 6.72; C10 -0.42 1.92 4.90; H11 -1.49 2.12 4.76; H12 -0.15 2.09 5.95; H13 0.17 2.60 4.26; C14 2.30 -2.12 2.79; H15 3.10 -1.45 3.15; H16 2.63 -2.52 1.82; H17 2.20 -2.96 3.49; C18 1.01 -1.40 2.62; C19 0.87 -0.09 1.92; H20 1.65 0.68 2.03; C21 -0.57 0.26 2.07; H22 -1.02 1.17 1.69; C23 -1.25 -0.88 2.52; H24 -2.34 -0.99 2.57; C25 -0.28 -1.89 2.87; H26 -0.51 -2.88 3.27; Si(s) 1.11 -0.41 -0.13"}, "run_times": ["a search for a fragment's poses with the learned potential PET-MAD (122 atoms): 1,236 s on 16 vCPUs (AMD EPYC).", "relaxations with a learned potential, and not DFT (122 atoms): 67 s on one shared H100.", "rev-vdW-DF2 relaxation of a slab, 5 runs (96 to 122 atoms): 43 to 1,820 s each on 16 vCPUs (AMD EPYC, Intel Xeon).", "rev-vdW-DF2 single point on a slab, with a search for lower electronic states, 3 runs (96 to 122 atoms): 36 to 480 s each on 16 vCPUs (AMD EPYC, Intel Xeon).", "r²SCAN+rVV10 single point on a slab, with a search for lower electronic states, 2 runs (96 to 122 atoms): 139 to 160 s each on 16 vCPUs (AMD EPYC).", "optB88-vdW single point on a slab, with a search for lower electronic states, 2 runs (96 to 122 atoms): 39 to 75 s each on 16 vCPUs (AMD EPYC, Intel Xeon).", "RPBE single point on a slab, with a search for lower electronic states, 2 runs (96 to 122 atoms): 25 to 212 s each on 16 vCPUs (AMD EPYC, Intel Xeon).", "rev-vdW-DF2 force constants of an adsorbate by finite differences in the DFT code, 5 runs (122 atoms): 657 to 2,265 s each on 16 vCPUs (AMD EPYC, Intel Xeon)."]}